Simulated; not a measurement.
{"formula": "LiAlP2S6", "space_group": "C2/c", "property": "one free layer's structure and bands, and the energy to peel it off the crystal", "method": {"name": "r²SCAN+rVV10, with HSE06 for the gap that is marked so", "program": "dft", "known_error": "In our tests its exfoliation energies lay within the wide scatter of measurements for three crystals and 35% under the one measurement for a fourth, the gaps of 11 monolayers were on average a fifth narrower than tunnelling spectra give on a substrate (which itself narrows them), and the ionisation energies of three dichalcogenides were within 0.15 eV of the usual values on a substrate, so that with the narrow gaps their affinities came out 0.4 to 0.6 eV too large, while wide-gap BN's ionisation energy was 1.5 eV too small. Those tests were all without HSE06."}, "notes": ["Here k is in the reciprocal vectors of the layer's cell.", "The layer's values leave out spin–orbit coupling.", "The shortest contact between the crystal's layers is S–S.", "The layer was relaxed with about 14 Å of vacuum between its images, keeping its symmetry, and wasn't tested for distortions or unstable vibrations. Its cell is converged to about 0.3% by its stress, with any steps made between relaxations in fixed cells.", "The space group and the ground state are the bulk crystal's, as are the sizes of the errors in the later notes, though their warnings about the method hold for the layer too.", "The remaining notes are on the crystal's structure and ground state.", "A real form can lie above another if it is made at high pressure or temperature. DFT can also misrank two forms, as r²SCAN puts rutile above anatase, and hcp Co above bcc.", "The gap in r²SCAN+rVV10 is typically 20 to 30% too narrow, by our tests."], "caution": "Some of these results are doubtful; see the notes after them.", "values": {"exfoliation_energy_meV_per_Å2": 14.3, "exfoliation_energy_meV_per_atom": 50, "layer_band_gap_eV": 3.3, "layer_gap_is_direct": false, "layer_least_direct_gap_eV": 3.46, "layer_valence_top_at": "k = (0.5, 0)", "layer_conduction_bottom_at": "k = (0.5, −0.5)", "layer_band_gap_hse06_eV": 3.94, "layer_ionisation_energy_eV": 6.8, "layer_electron_affinity_eV": 3.5, "layer_magnetic_order": "none", "layer_thickness_between_outermost_nuclei_Å": 2.98, "layer_strain_when_freed_percent": 0.0, "layer_spacing_in_the_crystal_Å": 5.87, "shortest_contact_between_layers_Å": 3.64}, "structure": {"free_layer": {"layer_group_in_its_standard_setting": "c211", "cell": {"a": 6.169, "b": 6.169, "gamma": 113.52}, "columns": ["element", "x", "y", "height_Å"], "atoms": [["Li", 0.883, 0.117, 0.0], ["Al", 0.5179, 0.4821, 0.0], ["P", 0.351, 0.9574, -0.363], ["P", 0.0426, 0.649, 0.363], ["S", 0.2507, 0.1737, -1.488], ["S", 0.532, 0.8024, -1.428], ["S", 0.8589, 0.4841, -1.285], ["S", 0.5159, 0.1411, 1.285], ["S", 0.1976, 0.468, 1.428], ["S", 0.8263, 0.7493, 1.488]], "relaxed_in": "r²SCAN+rVV10"}, "bulk_crystal": {"cell": {"a": 6.762, "b": 10.319, "c": 11.771, "beta": 94.5}, "sites": [["Li", "4e", 0, 0.1514, 0.25], ["Al", "4e", 0, 0.5162, 0.25], ["P", "8f", 0.1501, 0.1625, 0.7194], ["S", "8f", 0.1509, 0.3304, 0.6283], ["S", "8f", 0.1562, 0.3456, 0.14], ["S", "8f", 0.1946, 0.0036, 0.624]], "relaxed_in": "r²SCAN+rVV10", "starting_structure": "a calculated one from the Materials Project"}}, "ground_state": {"method": "r²SCAN+rVV10", "program": "dft", "energy_above_hull_meV_per_atom": 7, "magnetic_order": "none"}, "notes_on_the_results": {"notes": ["Where the edges lie is less sure than the gap, since other valleys may come close.", "In HSE06, by the DFT code, at the same positions and without spin–orbit coupling, the layer's gap is 3.94 eV, indirect by 0.16 eV. The crystal's gap in HSE06 is 3.68 eV.", "The remaining notes are on the crystal's structure and ground state.", "The crystal lies 7 meV per atom above another structure of this formula, one from our own calculations in space group C2."]}, "run_times": {"this_property": ["r²SCAN+rVV10 single point, 9 runs (20 atoms, 48 k-points): 6 to 10 s each on 16 vCPUs (AMD EPYC), summing to 70 s.", "r²SCAN+rVV10 single point, 2 runs (10 atoms, 16 k-points, cell with vacuum): 15 s each on 4 vCPUs (AMD EPYC).", "r²SCAN+rVV10 relaxation in a fixed cell, 3 runs (10 atoms, 16 k-points, cell with vacuum, 5 steps): 8 to 11 s each on 16 vCPUs (AMD EPYC), summing to 28 s.", "r²SCAN+rVV10 single point with band energies, 3 runs (10 atoms, 16 k-points, cell with vacuum): from 11 s (bands at 42 k-points) to 18 s (bands at 58 k-points) on 16 vCPUs (AMD EPYC), summing to 41 s.", "HSE06 single point with band energies, 2 runs (bands at 3 k-points): 16 s (10 atoms, 9 k-points, cell with vacuum) and 21 s (20 atoms, 18 k-points) on 16 vCPUs (AMD EPYC).", "Together these used 49 vCPU-minutes."]}}